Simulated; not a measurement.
{"title": "Selective deposition: a molecule's loss from a full layer of Si(nBu)(OH)₃ [butyltrihydroxysilane] on amorphous SiO₂ with 4.1 OH per nm², by H₂ [hydrogen]", "notation": "A star marks what is bound to the surface. Where an atom or a bond is called the face's, it may be the layer's.", "scope": "Only a few sorts of loss were searched, and “the by-product” is whatever leaves the layer. No other isomer of what leaves was searched.", "series": [{"series": "Selective deposition: a molecule's loss from a layer of Si(nBu)(OH)₃ [butyltrihydroxysilane] on each surface, by H₂ [hydrogen]", "what_changes": "the surface"}, {"series": "Selective deposition: a molecule's loss from a layer of each inhibitor on amorphous SiO₂ with 4.1 OH per nm², by H₂ [hydrogen]", "what_changes": "the inhibitor"}, {"series": "Selective deposition: a molecule's loss from a layer of Si(nBu)(OH)₃ [butyltrihydroxysilane] on amorphous SiO₂ with 4.1 OH per nm², by each co-reactant", "what_changes": "the co-reactant"}], "method": {"slab": "The slab was cut from a glass that the learned potential PET-MAD-S 1.6 quenched from the melt, and that r²SCAN+rVV10 relaxed to zero stress. Its lower part is held, and the cut bonds there are capped with H or OH. That potential chose which silanols to condense, and annealed the top, and r²SCAN+rVV10 then chose among several forms. It carries a layer of SiC₄H₁₁O₂ from Si(nBu)(OH)₃, held by Si–O bonds, in place of some of the face's H (Si(nBu)(OH)₃ + H* → SiC₄H₁₁O₂* + H₂O), with 4 in the cell, or 2.8 per nm². Learned potentials proposed that packing, and it's full by our own criterion. For each sort of loss up to three molecules were tried, from the half that the potential finds better held (or the nearest pairs, for a disulfide), and the easiest is given. A weaker one may go sooner, and the last ones later. For this record DFT relaxed all but the 34 held atoms of the slab's 169 (Si₃₃C₁₆H₅₂O₆₈), in a periodic cell of 12.05 by 12.04 Å at 91° (1.45 nm²) that is 32.5 Å high.", "dft": "Plane-wave PAW DFT, with a cutoff of 540 eV (around which the plane waves fade out), the Γ point alone, Gaussian smearing of 0.01 eV and a dipole correction. Each gas is one molecule in a box, at the same cutoff. Structures were converged on r²SCAN+rVV10's own forces, to 0.03 eV/Å unless a doubt says otherwise, by our optimiser, in which a learned potential only chooses the next point. Each energy is then a single point with a search for lower electronic states, magnetic ones included. The values in HSE06-D3(BJ), optB88-vdW, rev-vdW-DF2 and ωB97M-V are such single points on r²SCAN+rVV10's structures, and not those methods' own minima or saddles.", "search_for_poses": "The bound state is the lowest unreacted one that the searches for reactions met, so only places near the reacting sites were tried.", "search_for_reactions": "The sorts of reaction were chosen by rule, from the molecule's groups and the face's sites. Each was searched with the potential PET-MAD (PET-MAD-S 1.6, learned from r²SCAN without spin), with D3(BJ) added, from many docked starts at a few sites of each kind, by climbing from half-made bonds and by driving them. DFT followed the likeliest paths of the likeliest sorts, going by their tops and by how firmly their products are held. A product is its own path's, and a lower one may lie at another site. A saddle has a negative curvature in DFT, and was followed down on both sides. No barrier was searched for between the gas, the bound state and a path's own start. A lower path, or another reaction altogether, may exist.", "warnings": "The optimiser's points go through the program's interface for dynamics, which can warn of a trajectory's energy whenever the search jumps to an unrelated structure. A real change of electronic state at a given structure shows against its single point, and is then listed as a doubt.", "states": "All of these are r²SCAN+rVV10's, unless a key names another method. An atom's number is its place in the cell, and a bonded neighbour is any atom within about 1.3 times the sum of the covalent radii, which at a saddle can be a mere contact. Energies count from the surface before the step, with any arriving gas far away. An imaginary wavenumber is from DFT's curvature along a direction that the optimiser's model gave, so its size is a lower limit. A slab's gap and edges are those of the whole thin slab at its k-points, surface states and underside included, so they aren't the material's own. Where a molecule has no bound empty level, its LUMO is a state of its box. The dipole is the whole cell's, and is positive where its positive end is on top. Lists of vibrations hold the other atoms still, and so can give a smaller imaginary one. Positions are those of the molecule and the atoms that hold it, with the vacuum along +z."}, "known_errors": ["This method's transition states missed our check against measurements: r²SCAN+rVV10 put 18 of 19, mostly of small molecules on silicon and metals, lower against the gas than experiments do, and was off by 0.38 eV on average (76% of their mean size, or 3.7 decades in a rate at 250 °C), and rev-vdW-DF2 by 0.30 eV (59%). A second check judged r²SCAN+rVV10's mean errors by pass marks that we fixed beforehand. Its measurements are mostly of small molecules, and its desorptions mostly of weakly bound ones, near 200 K. The 55 free-energy barriers to desorption from metals were 22% off, mostly too high, which passes, but is no better than guessing one value for all (rev-vdW-DF2 was 30% off, mostly too low, and misses). Without Au and Ag r²SCAN+rVV10's error is 32%, which would miss. The 31 on bare oxides and graphite were 18% off, which passes (rev-vdW-DF2 was 29% off, and misses). The 20 prefactors of desorption were 1.5 decades off, mostly too high, which only just passes, but is no better than guessing one value for all. The 16 free-energy barriers to a first reaction on metals were 26% off, mostly too low, which misses (rev-vdW-DF2 was 26% off, mostly too low, and misses). The 14 free-energy barriers to a layer's decomposition on metals were 51% off, mostly too high, which misses, and is no better than guessing one value for all (rev-vdW-DF2 was 50% off, and misses). The worst was four times too high, in a perfect layer that left its fragments no free site, and 3 more layers gave no value. The 10 chances that a precursor reacts at a collision were 4.2 decades off, too high in 8, which misses, and is no better than guessing one value for all (rev-vdW-DF2 was 4.0 decades off, too high in 8, and misses). About half of those references are our estimates from the dose that saturates a face, whereas the calculation is for its best site. The 12 chances that H₂ or CH₄ reacts at a collision with a metal were 1.6 decades off, too high in 12, which passes (rev-vdW-DF2 was 1.0 decades off, too high in 10, and passes). The 43 full layers' densities were 27% off, which misses. On metals the outcome was right for 42 of 43 molecules that react on heating, and 18 of 27 that leave whole, which misses. Another 5 of its slowest cases hadn't ended. No rate was checked for a precursor of Mo, Ru or Hf, on a native oxide, or for any precursor on a layer.", "Outside the rates, energies are electronic ones, extrapolated to no smearing, with no zero-point, thermal or entropy terms and no spin–orbit coupling. They hold for this slab and coverage, and the slab's size wasn't varied for this case.", "The layer is one small, perfect patch, and its neighbours' rearranging adds noise to every energy. A molecule beside a gap, a step or an earlier loss may go much sooner. One that has made further bonds to the face or to its neighbours, which this layer leaves out, may go much later.", "These are calculated steps on ideal slabs, and no forecast of whether or where a film grows, even where the methods agree. A rule that we built on such steps called 22 of 50 published cases of selective deposition rightly (44%), where always saying “no selectivity” gets 25.", "The SiO₂ slab isn't in its lowest form. The values here count from the slab as it was prepared, unless they say otherwise."], "doubts": ["This is one patch of 1.5 nm² of one glass, whose sites differ from each other and from other patches'. It has strained small rings, and hollows about 5 Å deep."], "binding": {"value": {"quantity": "adsorption energy, which is negative where it binds. With its sign turned it's the barrier to desorption, if none lies in the way of adsorption", "eV": {"r²SCAN+rVV10": -0.07, "HSE06-D3(BJ)": -0.1, "optB88-vdW": -0.13, "rev-vdW-DF2": -0.09, "ωB97M-V": -0.09}, "agreement": "The slab's 5 methods with dispersion agree on the sign, and span 0.06 eV, about a value near zero."}, "held_by": "no bond or hydrogen bond, going by distances", "shortest_distances_Å": {"its H to the face's O": 2.67}, "states": {"the surface alone": {"bonded_neighbours_Å": {"O77": "Si69 1.60, Si74 1.61", "H146": "C138 1.09"}, "bader_charges_e": {"O77": -1.68, "H146": 0.0}, "gap_eV": {"r²SCAN+rVV10": 5.06, "HSE06-D3(BJ)": 6.0}, "band_edges_from_the_vacuum_eV": {"r²SCAN+rVV10": {"highest_filled": -7.01, "lowest_empty": -1.95}, "HSE06-D3(BJ)": {"highest_filled": -7.7, "lowest_empty": -1.7}}, "dipole_e_Å": -0.54}, "the free molecule": {"bonded_neighbours_Å": {"H170": "H171 0.74", "H171": "H170 0.74"}, "bader_charges_e": {"H170": 0.0, "H171": 0.0}, "homo_lumo_gap_eV": {"r²SCAN+rVV10": 10.91, "HSE06-D3(BJ)": 11.49}}, "the bound molecule": {"bonded_neighbours_Å": {"O77": "Si69 1.60, Si74 1.61", "H146": "C138 1.09", "H170": "H171 0.74", "H171": "H170 0.74"}, "bader_charges_e": {"O77": -1.68, "H146": 0.0, "H170": -0.02, "H171": 0.02, "sum over the atoms from the gas": 0.0}, "gap_eV": {"r²SCAN+rVV10": 5.05, "HSE06-D3(BJ)": 5.99}, "dipole_e_Å": -0.55}}, "vibrations": {"method": "r²SCAN+rVV10, harmonic, with imaginary wavenumbers written as negative", "moving_atoms": "H2", "zero_point_energy_less_the_reactants_eV": 0.05, "wavenumbers_per_cm": [4392, 246, 227, 171, 139, 60]}, "positions_Å": "Si69 6.14 -0.81 14.37; Si74 7.39 1.80 14.89; O77 6.21 0.70 14.90; C138 8.19 1.51 18.79; H146 7.28 1.33 19.37; H170 5.09 0.86 18.09; H171 5.14 0.74 17.36"}, "reactions": [{"sort": "the group's removal with the co-reactant", "equation": "C₄H₁₁O₂Si* + H₂ → C₄H₁₂O₂Si + H*", "reacting_bonds": {"where_the_path's_search_began": "with its hydrogen going to an O atom bonded to two Si, for the first molecule that was tried", "bonds_to_form": ["Si134–H170", "H171–O96"], "bonds_to_break": ["H170–H171", "Si134–O96"]}, "outcome": "One saddle was found on the path.", "values": [{"quantity": "barrier, from the bound molecule to the highest saddle", "eV": {"r²SCAN+rVV10": 2.62, "HSE06-D3(BJ)": 2.64, "optB88-vdW": 2.66, "rev-vdW-DF2": 2.57, "ωB97M-V": 2.75}, "agreement": "The slab's 5 methods with dispersion span 0.18 eV, or 7% of r²SCAN+rVV10's value."}, {"quantity": "energy of the highest saddle, from the reactants apart", "eV": {"r²SCAN+rVV10": 2.55, "HSE06-D3(BJ)": 2.54, "optB88-vdW": 2.53, "rev-vdW-DF2": 2.48, "ωB97M-V": 2.65}, "agreement": "The slab's 5 methods with dispersion agree on the sign, and span 0.17 eV, or 7% of r²SCAN+rVV10's value."}, {"quantity": "reaction energy with all the products on the surface, from the reactants apart", "eV": {"r²SCAN+rVV10": 0.89, "HSE06-D3(BJ)": 0.78, "optB88-vdW": 0.82, "rev-vdW-DF2": 0.8, "ωB97M-V": 0.88}, "agreement": "The slab's 5 methods with dispersion agree on the sign, and span 0.11 eV, or 12% of r²SCAN+rVV10's value."}, {"quantity": "reaction energy with the by-product in the gas, from the reactants apart", "eV": {"r²SCAN+rVV10": 2.25, "HSE06-D3(BJ)": 2.19, "optB88-vdW": 2.45, "rev-vdW-DF2": 2.11, "ωB97M-V": 2.26}, "agreement": "The slab's 5 methods with dispersion agree on the sign, and span 0.34 eV, or 15% of r²SCAN+rVV10's value."}, {"quantity": "desorption energy of the by-product, which includes the surface's relaxation afterwards, with no barrier searched for", "eV": {"r²SCAN+rVV10": 1.36, "HSE06-D3(BJ)": 1.41, "optB88-vdW": 1.62, "rev-vdW-DF2": 1.32, "ωB97M-V": 1.38}, "agreement": "The slab's 5 methods with dispersion agree on the sign, and span 0.30 eV, or 22% of r²SCAN+rVV10's value."}], "states": [{"state": "the path's start", "is": "a minimum", "energy_eV": -0.07, "lengths_Å": {"Si134–H170": 3.61, "H171–O96": 3.09, "H170–H171": 0.74, "Si134–O96": 1.65}, "bonded_neighbours_Å": {"O96": "Si74 1.59, Si134 1.65", "Si134": "O148 1.61, O96 1.65, O150 1.66, C138 1.85", "H170": "H171 0.74", "H171": "H170 0.74"}, "bader_charges_e": {"O96": -1.68, "Si134": 3.24, "H170": -0.02, "H171": 0.02, "sum over the atoms from the gas": 0.0}, "gap_eV": {"r²SCAN+rVV10": 5.05, "HSE06-D3(BJ)": 5.99}, "dipole_e_Å": -0.55}, {"state": "the saddle", "is": "a saddle", "energy_eV": 2.55, "lengths_Å": {"Si134–H170": 1.67, "H171–O96": 1.09, "H170–H171": 1.18, "Si134–O96": 1.97}, "angles_deg": {"H171–H170–Si134": 83, "O96–Si134–H170": 70, "H170–H171–O96": 136, "Si134–O96–H171": 71}, "imaginary_wavenumber_per_cm": 767, "bonded_neighbours_Å": {"O96": "H171 1.09, Si74 1.63, Si134 1.97", "Si134": "O148 1.64, O150 1.69, O96 1.97, H170 1.67, C138 1.87", "H170": "Si134 1.67", "H171": "O96 1.09"}, "bader_charges_e": {"O96": -1.54, "Si134": 3.14, "H170": -0.63, "H171": 0.55}, "gap_eV": {"r²SCAN+rVV10": 4.52, "HSE06-D3(BJ)": 5.35}, "dipole_e_Å": -0.61}, {"state": "the path's end", "is": "a minimum", "energy_eV": 0.89, "lengths_Å": {"Si134–H170": 1.49, "H171–O96": 0.99, "H170–H171": 3.26, "Si134–O96": 3.58}, "bonded_neighbours_Å": {"O96": "H171 0.99, Si74 1.61", "Si134": "H170 1.49, O148 1.64, O150 1.66, C138 1.85", "H170": "Si134 1.49", "H171": "O96 0.99"}, "bader_charges_e": {"O96": -1.5, "Si134": 3.11, "H170": -0.72, "H171": 0.67}, "gap_eV": {"r²SCAN+rVV10": 5.15, "HSE06-D3(BJ)": 6.06}, "dipole_e_Å": -0.43}, {"state": "the surface after the step", "is": "a minimum", "lengths_Å": {"H171–O96": 0.98}, "bonded_neighbours_Å": {"O96": "H171 0.98, Si74 1.60", "H171": "O96 0.98"}, "bader_charges_e": {"O96": -1.49, "H171": 0.66}, "gap_eV": {"r²SCAN+rVV10": 5.25, "HSE06-D3(BJ)": 6.19}, "band_edges_from_the_vacuum_eV": {"r²SCAN+rVV10": {"highest_filled": -6.83, "lowest_empty": -1.57}, "HSE06-D3(BJ)": {"highest_filled": -7.52, "lowest_empty": -1.33}}, "dipole_e_Å": -0.23}, {"state": "the leaving gas", "is": "a molecule of SiC₄H₁₂O₂", "lengths_Å": {"Si134–H170": 1.49}, "bonded_neighbours_Å": {"Si134": "H170 1.49, O148 1.64, O150 1.65, C138 1.85", "H170": "Si134 1.49"}, "bader_charges_e": {"Si134": 3.11, "H170": -0.72}, "homo_lumo_gap_eV": {"r²SCAN+rVV10": 6.66, "HSE06-D3(BJ)": 7.06}}], "vibrations_at_its_top": {"method": "r²SCAN+rVV10, harmonic, with imaginary wavenumbers written as negative", "moving_atoms": "C4H15O4Si", "zero_point_energy_less_the_reactants_eV": 0.12, "wavenumbers_per_cm": [3760, 3739, 3700, 3093, 3089, 3080, 3074, 3059, 3032, 3009, 3006, 2999, 2971, 2131, 1612, 1496, 1484, 1480, 1472, 1442, 1392, 1376, 1344, 1315, 1295, 1233, 1218, 1190, 1142, 1127, 1083, 1059, 1043, 1029, 999, 989, 943, 910, 899, 885, 840, 802, 759, 737, 723, 721, 708, 676, 578, 513, 492, 451, 416, 400, 374, 334, 279, 270, 258, 246, 219, 187, 175, 154, 132, 122, 98, 77, 66, 64, 44, -744]}, "positions_Å": {"the saddle": "Si74 7.38 1.84 14.84; O96 7.23 2.75 16.18; Si134 7.93 3.01 18.01; C135 9.45 -2.04 17.91; C136 9.23 -0.89 18.89; C137 8.61 0.32 18.19; C138 8.46 1.57 19.08; H139 9.90 -2.91 18.40; H140 8.51 -2.37 17.46; H141 10.11 -1.74 17.09; H142 10.19 -0.58 19.32; H143 8.60 -1.21 19.72; H144 9.23 0.56 17.33; H145 7.63 0.03 17.79; H146 7.74 1.39 19.89; H147 9.43 1.80 19.53; O148 7.56 4.51 18.53; H149 6.62 4.71 18.48; O150 9.45 3.28 17.34; H151 9.47 3.75 16.49; H170 6.33 2.52 18.08; H171 6.43 2.56 16.90", "the surface after the step": "Si74 7.36 1.89 14.89; O96 7.34 2.77 16.22; H171 6.60 3.39 16.40"}}], "rates": {"about": "Rates are by transition-state theory, from each named method's energies on r²SCAN+rVV10's structures, with a value for each temperature. The spread is the range of the methods' logarithms. rev-vdW-DF2 and optB88-vdW are close kin, so their agreement shows little. Gases are ideal, with their translation, rigid rotation, symmetry number and spin. Calculated vibrations are r²SCAN+rVV10's harmonic ones, of the whole molecule and of the surface's light atoms that it engages. A small imaginary one counts as real, and any under 50 cm⁻¹ is raised to that. Every site is taken to cover 0.2 nm², to match the calculated one, to ignore its neighbours and to trap each molecule that strikes it while it's empty. Desorption follows from that by detailed balance. “At once” marks a constant over kT/h, about 10¹³ s⁻¹, where this theory fails and no spread is given. A reaction's rate is how fast an unreacted site is converted for good, if that were its only reaction. A layer's group that leaves as a molecule counts as lost only once it's in the gas. The rate includes the wait for a molecule, so it can't exceed the collisions, and methods that all reach that limit may still differ on the barrier. Tunnelling, other conformers and a weakly bound molecule's free gliding are left out, so the spread isn't the whole error. These are single steps on an ideal face, and not rates of growth.", "celsius": [150, 250, 350, 450], "gas_pressure_Pa": 10, "log10_collisions_with_a_site_per_second": [5.3, 5.2, 5.2, 5.1], "the_whole_molecule": {"vibrations": "calculated", "entropy_of_adsorption_J_per_mol_K_at_250_C_and_1_bar": -68, "desorption": {"log10_prefactor_per_second_at_250_C": 12.6, "arrhenius_activation_energy_eV_at_250_C": {"optB88-vdW": 0.03, "HSE06-D3(BJ)": 0.0, "ωB97M-V": 0.0}, "log10_rate_constant_per_second": {"r²SCAN+rVV10": [12.8, 12.8, 12.7, 12.7], "rev-vdW-DF2": [12.6, 12.6, 12.6, 12.6], "optB88-vdW": [12.1, 12.2, 12.3, 12.3], "HSE06-D3(BJ)": [12.5, 12.5, 12.5, 12.5], "ωB97M-V": [12.5, 12.5, 12.5, 12.5], "spread": [0.7, 0.6, 0.4, 0.4]}}, "log10_share_of_sites_taken_if_it_did_not_react": {"r²SCAN+rVV10": [-7.6, -7.6, -7.6, -7.5], "rev-vdW-DF2": [-7.4, -7.4, -7.4, -7.4], "optB88-vdW": [-6.9, -7.0, -7.1, -7.1], "HSE06-D3(BJ)": [-7.2, -7.3, -7.3, -7.4], "ωB97M-V": [-7.3, -7.3, -7.4, -7.4], "spread": [0.7, 0.6, 0.5, 0.4]}}, "reactions": [{"equation": "C₄H₁₁O₂Si* + H₂ → C₄H₁₂O₂Si + H*", "vibrations": "calculated", "over_its_transition_state_from_the_bound_molecule": {"log10_prefactor_per_second_at_250_C": 10.3, "arrhenius_activation_energy_eV_at_250_C": {"r²SCAN+rVV10": 2.61, "rev-vdW-DF2": 2.55, "optB88-vdW": 2.64, "HSE06-D3(BJ)": 2.62, "ωB97M-V": 2.73}, "log10_rate_constant_per_second": {"r²SCAN+rVV10": [-20.8, -14.8, -10.8, -7.9], "rev-vdW-DF2": [-20.1, -14.3, -10.3, -7.5], "optB88-vdW": [-21.2, -15.2, -11.1, -8.1], "HSE06-D3(BJ)": [-20.9, -14.9, -10.9, -8.0], "ωB97M-V": [-22.3, -16.0, -11.8, -8.8], "spread": [2.2, 1.7, 1.5, 1.3]}}, "log10_reverse_rate_constant_per_second": {"r²SCAN+rVV10": [-7.0, -3.3, -0.9, 0.9], "rev-vdW-DF2": [-7.2, -3.5, -1.1, 0.7], "optB88-vdW": [-7.5, -3.8, -1.2, 0.6], "HSE06-D3(BJ)": [-8.1, -4.2, -1.6, 0.2], "ωB97M-V": [-8.2, -4.4, -1.8, 0.1], "spread": [1.2, 1.1, 0.9, 0.8]}, "desorption_of_its_by_product": {"log10_prefactor_per_second_at_250_C": 19.5, "arrhenius_activation_energy_eV_at_250_C": {"r²SCAN+rVV10": 1.26, "rev-vdW-DF2": 1.22, "optB88-vdW": 1.53, "HSE06-D3(BJ)": 1.31, "ωB97M-V": 1.28}, "log10_rate_constant_per_second": {"r²SCAN+rVV10": [4.4, 7.3, 9.2, 10.6], "rev-vdW-DF2": [4.9, 7.7, 9.6, 10.9], "optB88-vdW": [1.2, 4.7, 7.1, 8.8], "HSE06-D3(BJ)": [3.8, 6.8, 8.8, 10.3], "ωB97M-V": [4.2, 7.1, 9.1, 10.5], "spread": [3.7, 3.0, 2.5, 2.1]}}, "log10_chance_that_a_colliding_molecule_reacts_before_it_leaves": {"r²SCAN+rVV10": [-33.6, -27.6, -23.5, -20.6], "rev-vdW-DF2": [-32.7, -26.9, -22.9, -20.1], "optB88-vdW": [-33.3, -27.4, -23.4, -20.4], "HSE06-D3(BJ)": [-33.4, -27.4, -23.4, -20.5], "ωB97M-V": [-34.8, -28.6, -24.3, -21.3], "spread": [2.1, 1.7, 1.4, 1.2]}, "log10_rate_per_site_per_second": {"r²SCAN+rVV10": [-28.3, -22.4, -18.3, -15.4], "rev-vdW-DF2": [-27.5, -21.7, -17.8, -14.9], "optB88-vdW": [-28.1, -22.2, -18.2, -15.3], "HSE06-D3(BJ)": [-28.1, -22.2, -18.2, -15.3], "ωB97M-V": [-29.5, -23.3, -19.2, -16.1], "spread": [2.0, 1.6, 1.4, 1.2]}}]}, "run_times": ["r²SCAN+rVV10 relaxation, with the learned potential PET-MAD choosing the steps, 5 runs (152 to 171 atoms): 67 to 208 s each on 16 vCPUs (AMD EPYC, Intel Xeon).", "r²SCAN+rVV10 single point, with a search for lower electronic states, 8 runs (152 to 171 atoms): 62 to 219 s each on 16 vCPUs (AMD EPYC, Intel Xeon).", "r²SCAN+rVV10 relaxation of a molecule in the DFT code, with the learned potential PET-MAD choosing the steps, 2 runs (2 to 19 atoms): 13 to 33 s each on 8 vCPUs (AMD EPYC).", "r²SCAN+rVV10 single point of a molecule in the DFT code, with a search for lower electronic states, 2 runs (2 to 19 atoms): 18 to 155 s each on 8 vCPUs (AMD EPYC, Intel Xeon).", "search for the step's paths with the learned potential PET-MAD and D3(BJ) (171 atoms): 1,855 s on 32 vCPUs (AMD EPYC).", "r²SCAN+rVV10 search for saddles and their ends in the DFT code, with the learned potential PET-MAD choosing the steps (171 atoms): 777 s on 16 vCPUs (AMD EPYC).", "anneals by molecular dynamics, and relaxations with a learned potential, and not DFT (152 atoms): 46 s on one shared H100.", "rev-vdW-DF2 single point of a molecule in the DFT code, with a search for lower electronic states, 2 runs (2 to 19 atoms): 10 to 41 s each on 8 vCPUs (AMD EPYC, Intel Xeon).", "optB88-vdW single point of a molecule in the DFT code, with a search for lower electronic states, 2 runs (2 to 19 atoms): 10 to 43 s each on 8 vCPUs (AMD EPYC, Intel Xeon).", "HSE06-D3(BJ) single point of a molecule in the DFT code, with a search for lower electronic states (2 atoms): 9 s on 8 vCPUs (AMD EPYC).", "ωB97M-V single point of a molecule in the DFT code, with a search for lower electronic states (2 atoms): 25 s on 8 vCPUs (AMD EPYC).", "HSE06-D3(BJ) single point of a molecule in the DFT code, with a search for lower electronic states (19 atoms): 76 s on 16 vCPUs (AMD EPYC).", "ωB97M-V single point of a molecule in the DFT code, with a search for lower electronic states (19 atoms): 169 s on 16 vCPUs (AMD EPYC).", "rev-vdW-DF2 single point, with a search for lower electronic states (169 atoms): 81 s on 16 vCPUs (Intel Xeon).", "optB88-vdW single point, with a search for lower electronic states (169 atoms): 57 s on 16 vCPUs (AMD EPYC).", "HSE06-D3(BJ) single point, with a search for lower electronic states (169 atoms): 540 s on 16 vCPUs (Intel Xeon).", "ωB97M-V single point, with a search for lower electronic states (169 atoms): 645 s on 16 vCPUs (AMD EPYC).", "rev-vdW-DF2 single points on 4 structures in the DFT code, with a search for lower electronic states (171 atoms): 177 s on 16 vCPUs (AMD EPYC).", "optB88-vdW single points on 4 structures in the DFT code, with a search for lower electronic states (171 atoms): 254 s on 16 vCPUs (AMD EPYC).", "HSE06-D3(BJ) single points on 4 structures in the DFT code, with a search for lower electronic states (171 atoms): 1,011 s on 16 vCPUs (AMD EPYC).", "ωB97M-V single points on 4 structures in the DFT code, with a search for lower electronic states (171 atoms): 9,173 s on 16 vCPUs (Intel Xeon).", "r²SCAN+rVV10 force constants by finite differences in the DFT code, 12 runs (152 to 171 atoms): 324 to 3,128 s each on 16 vCPUs (AMD EPYC, Intel Xeon).", "r²SCAN+rVV10 force constants by finite differences in the DFT code, 2 runs (2 to 19 atoms): 25 to 1,220 s each on 8 vCPUs (AMD EPYC, Intel Xeon)."]}